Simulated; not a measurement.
{"formula": "YSc2Pd3", "space_group": "P4/mmm", "property": "relaxed structure and formation energy", "method": {"name": "r²SCAN", "program": "dft", "known_error": "On alloys and other crystals with few anions or none in our tests, it missed measured formation enthalpies by 0.05 eV per atom and volumes by 1.5% on average. Its competing phases and elements may have used any of our builds. Put on one zero, their energies agreed within 0.13 meV per atom in nine of ten, but about one magnetic run in fifty ended in another state."}, "notes": ["A learned potential took the relaxation's first steps, and DFT finished it. No distortion of lower symmetry was looked for, except any that an order of spins or orbitals brings, so the crystal may be unstable against one.", "The hull is built from a list of measured and predicted phases of these elements, in the same method. Most of those were relaxed by a learned potential and then loosely by DFT, which in a few left the potential's cell as it was.", "In our tests the cohesive energies of 22 transition metals missed by 0.4 eV per atom on average, and a compound carries its elements' errors in proportion.", "The states at the Fermi level are averaged over about 0.1 eV.", "A label such as Pd1 counts that element's sites, in the structure's order.", "The formation energy is relative to hcp Y (ferromagnetic in r²SCAN, unlike the real metal; the moments lower that metal by about 40 meV per Y atom), hcp Sc (ferromagnetic in r²SCAN, unlike the real metal; the moments lower that metal by about 40 meV per Sc atom) and fcc Pd (ferromagnetic in r²SCAN, unlike the real metal; the moments lower that metal by about 10 meV per Pd atom).", "Our list of phases has no other structure of this formula, so none was compared."], "structure": {"cell": {"a": 3.345, "c": 10.195}, "sites": [["Y", "1a", 0, 0, 0], ["Sc", "2g", 0, 0, 0.3401], ["Pd", "1d", 0.5, 0.5, 0.5], ["Pd", "2h", 0.5, 0.5, 0.1903]], "relaxed_in": "r²SCAN", "before_relaxation": {"source": "a calculated one from the Alexandria database", "space_group": "P4/mmm", "cell": {"a": 3.342, "c": 10.359}, "sites": [["Y", "1a", 0, 0, 0], ["Sc", "2g", 0, 0, 0.3403], ["Pd", "1d", 0.5, 0.5, 0.5], ["Pd", "2h", 0.5, 0.5, 0.1901]]}}, "values": {"formation_energy_eV_per_atom": -0.893, "energy_above_hull_meV_per_atom": 19, "cohesive_energy_eV_per_atom": 4.97, "band_gap_eV": 0.0, "states_at_fermi_level_per_eV_per_atom": 0.63, "unenhanced_sommerfeld_coefficient_mJ_per_K2_per_mol_of_atoms": 1.49, "density_g_per_cm3": 7.25, "volume_Å3_per_atom": 19.01, "magnetic_order": "none", "dimensions_of_bonding": 3, "is_polar": false, "nearest_neighbours_Å": {"Sc–Pd": 2.82, "Y–Pd": 3.06}, "neighbours": {"Y": "8 Pd at 3.06 Å, 4 Y at 3.34 Å and 2 Sc at 3.47 Å", "Sc": "8 Pd (4 at 2.82 and 4 at 2.87 Å), 5 Sc (1 at 3.26 and 4 at 3.34 Å) and 1 Y at 3.47 Å", "Pd1": "8 Sc at 2.87 Å and 6 Pd (2 at 3.16 and 4 at 3.34 Å)", "Pd2": "4 Sc at 2.82 Å, 4 Y at 3.06 Å and 5 Pd (1 at 3.16 and 4 at 3.34 Å)"}, "lowest_mixture_of_other_formulas": [{"formula": "ScPd", "space_group": "Pm-3m", "share_of_atoms": 0.667, "formation_energy_eV_per_atom": -0.908, "structure_is_from": "the Materials Project"}, {"formula": "YPd", "space_group": "Cmcm", "share_of_atoms": 0.333, "formation_energy_eV_per_atom": -0.921, "structure_is_from": "the Materials Project"}], "energy_above_that_mixture_meV_per_atom": 19}, "notes_on_the_results": {"notes": ["The relaxed crystal is itself among the listed phases, one from Alexandria.", "No lower state came from starting with parallel or opposed spins."]}, "run_times": {"relaxation_and_ground_state": ["The learned potential PET-MAD, first guess at the structure, which DFT may not use (6 atoms): 10 s on 4 vCPUs (Intel Xeon).", "r²SCAN single point, 11 runs: from 5 s (6 atoms, 288 k-points, light settings) to 36 s (6 atoms, 288 k-points, spin-polarised, light settings) on 4 vCPUs, summing to 2.6 min.", "r²SCAN relaxation (6 atoms, 324 k-points, 4 steps): 15 s on 4 vCPUs (Intel Xeon Platinum 8488C).", "r²SCAN single point with band energies (6 atoms, 392 k-points, bands at 196 k-points): 9 s on 4 vCPUs (AMD EPYC 9R45).", "Together these used 13 vCPU-minutes."]}}